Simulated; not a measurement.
{"step": "Al(C2H5)(Cp)* → Al(Cp)* + C2H5*", "abbreviations": {"Cp": "cyclopentadienyl, C5H5"}, "face": "NiAl(110)", "about": "Part of a network of reactions for the thermal atomic layer deposition of NiAl on itself. The slab was cut from the crystal at rev-vdW-DF2's lattice (a = 2.881 Å), and is 6.2 Å thick, with its lowest 50% of atoms held and Al and Ni outermost. In rev-vdW-DF2 it had the lowest surface energy of 8 endings of 5 low-index faces that aren't polar, each in its smallest cell, at chemical potentials midway between those of the film's equilibria with its two neighbouring solids. In rev-vdW-DF2's tests of this slab with Cl, CO and an adatom, a finer k-mesh than the energies' moved an energy of adsorption by up to 0.02 eV (1.2%), a wider cell (where the site was the same) by 0.01 eV (1.1%), and more held layers by 0.04 eV (2.9%), where the percentages are of those energies' mean size.", "method": "Plane-wave PAW DFT in our DFT code. rev-vdW-DF2 made the structures and vibrations, from starts that learned potentials proposed, and r²SCAN+rVV10, optB88-vdW and RPBE are single points on those structures. optB88-vdW is close kin to rev-vdW-DF2, so their agreement shows little, and RPBE has no dispersion, so it binds large fragments too weakly. A star marks what is adsorbed. Each fragment is alone in its cell on a clean face, where a film that grows is crowded and rough. Energies are electronic, with no zero-point energy unless they say so. The slab is Al32Ni32, with its lowest 32 atoms held, in a cell of 0.94 nm² by 25 Å, with a dipole correction. Its k-mesh is 2×2 shifted for structures and 3×3 for energies, which are extrapolated from a Gaussian smearing of 0.2 eV. Each energy had a search for lower electronic states. rev-vdW-DF2's also tested for a magnet, and the other methods have spin only where it found one. Wavenumbers are with the slab held still, so by the reduced mass the stretch of a bond to one of its atoms is too low, by up to about half where that atom is much the lighter. Reactants and products are each at their lowest found, and apart, from runs that aren't among those timed here. Atoms count as bonded within 1.22 times the sum of their covalent radii plus 0.1 Å, and hollows of different stacking aren't told apart.", "search": "The learned potential PET-MAD began 18 scans and 40 guesses with the bonds half made, and refined the lowest, which it also tried at 24 other places. Another learned potential climbed from 32 copies of the lowest tops. DFT tried 3 of the lowest paths, and a lower one may exist. Moves between sites and conformers are taken to be faster than the step. One calculator jumped between all these structures, which is the likely cause of any warning on its trajectory's energy.", "known_errors": ["Against 15 barriers of small molecules on Ru, Rh, Ir and NiAl, derived from measurements (three are those of functionals that match molecular beams, one of them RPBE), the mean absolute error was 0.41 eV (46% of the mean size) in rev-vdW-DF2, 0.50 (55%) in r²SCAN+rVV10, 0.35 (39%) in optB88-vdW and 0.16 (18%) in RPBE. On average rev-vdW-DF2 put the 7 from the gas 0.56 eV (77%) too low, the 5 splittings on the surface 0.29 eV (31%) too low and the 3 recombinations 0.28 eV (22%) too high. In rev-vdW-DF2, 29 differences between them of over 0.2 eV (0.87 on average) were 58% off, and 86% had the right sign. So rev-vdW-DF2 missed our pass mark (0.2 eV and 25%, with differences under 50% off and 85% right in sign). RPBE met it. Trends between faces are barely tested. No measured case had a halogen, a precursor or a large ligand, or was on Mo or a silicide.", "In all 26 whole reactions that were checked against tabulated enthalpies (of metal halides, carbonyls and RuO₄), all four methods put the way from the gaseous precursor to the film too far uphill, by a mean 1.6 to 1.9 eV a molecule (47% to 57% of the mean size). Their spread doesn't show this error, and how it's shared among the steps is unknown.", "A random 162 steps were searched again on PET-MAD alone, about three times as hard and from another seed. In rev-vdW-DF2 its top was over 0.1 eV lower (about 14% of a typical barrier) in 24, and that much higher in 11. Only 10 of the lower ones were converged saddles that lead to the products, and those were at most 0.5 eV lower.", "As a test of the program alone, VASP made r²SCAN+rVV10 single points on the same structures for 1099 steps of smaller fragments without spin. Its barriers differed from our DFT code's by a mean 0.004 eV (0.6% of their mean size), and by at most 0.03."], "outcome": "The top is a saddle that was converged on DFT's forces, with a negative curvature along its mode. DFT relaxations from its two sides gave the structures before and after it. Those could stop at 0.05 eV/Å, so either may be a shelf and no true minimum.", "top_above_the_reactants_eV": {"rev-vdW-DF2": 0.29, "r²SCAN+rVV10": 0.23, "optB88-vdW": 0.33, "RPBE": 0.32, "range": "0.10 eV, 34% of their mean size (0.10 eV without RPBE)"}, "reaction_energy_eV": {"rev-vdW-DF2": -0.05, "r²SCAN+rVV10": -0.14, "optB88-vdW": -0.02, "RPBE": -0.32, "range": "0.30 eV, 226% of their mean size (0.12 eV without RPBE)", "signs": "too near zero to tell"}, "rates": {"about": "By transition-state theory, at kT/h over the highest in free energy of the top and the two sides, with no tunnelling, diffusion or count of equivalent paths. Where two fragments meet, a constant is per site, and is to be multiplied by both coverages. The adsorbate's atoms vibrate harmonically on a rigid slab, with imaginary modes and those under 50 cm⁻¹ raised to that, which understates the entropy of what is loosely bound.", "°C": [200, 300, 400], "forward": {"rev-vdW-DF2_zero_point_change_to_the_top_eV": 0.02, "rev-vdW-DF2_prefactor_over_the_top_at_300_°C_per_s": "5.9e+11", "log10_rate_constant_per_s": {"rev-vdW-DF2": [8.5, 9.1, 9.5], "r²SCAN+rVV10": [9.1, 9.6, 9.9], "optB88-vdW": [8.1, 8.7, 9.2], "RPBE": [8.2, 8.8, 9.3], "range": [1.0, 0.9, 0.7], "range_without_RPBE": [1.0, 0.9, 0.7]}}, "backward": {"rev-vdW-DF2_zero_point_change_to_the_top_eV": -0.02, "rev-vdW-DF2_prefactor_over_the_top_at_300_°C_per_s": "5.6e+11", "log10_rate_constant_per_s": {"rev-vdW-DF2": [8.3, 8.9, 9.3], "r²SCAN+rVV10": [8.0, 8.7, 9.1], "optB88-vdW": [8.3, 8.9, 9.3], "RPBE": [5.2, 6.3, 7.1], "range": [3.1, 2.6, 2.2], "range_without_RPBE": [0.3, 0.2, 0.2]}}}, "in_rev-vdW-DF2": {"apart": {"Al(C2H5)(Cp)*": "Al to 2 Al and 2 Ni", "Al(Cp)*": "Al to 2 Al and 2 Ni", "C2H5*": "C to 1 Al"}, "along_the_path": {"before": {"eV_against_the_top_on_the_structures_mesh": -0.26, "parting_Al1–C2_Å": 2.02, "bonded": "Al to 2 Al and 2 Ni"}, "top": {"eV_against_the_top_on_the_structures_mesh": 0.0, "parting_Al1–C2_Å": 2.66, "bonded": "Al to 2 Al and 2 Ni; C to 1 Al"}, "after": {"eV_against_the_top_on_the_structures_mesh": -0.09, "parting_Al1–C2_Å": 3.42, "bonded": "Al to 2 Al and 2 Ni; C to 1 Al"}}, "at_the_top": {"bonds_to_the_slab_Å": {"Al1–Ni(s)": [2.4, 2.43], "Al1–Al(s)": [2.74, 2.83], "C2–Al(s)": [2.12]}, "own_bonds_Å": {"C2–C5": 1.53, "Al1–C9": 2.16, "Al1–C11": 2.19, "C9–C11": 1.45, "Al1–C13": 2.54, "C11–C13": 1.42, "C13–C15": 1.41, "Al1–C17": 2.5, "C9–C17": 1.42, "C15–C17": 1.41}, "bader_charge_e": 0.09, "bader_charges_e": {"Al1": 1.56, "C2": -0.67, "C5": 0.01, "C9": -0.34, "C11": -0.32, "C13": -0.12, "C15": -0.11, "C17": -0.12}, "work_function_eV": {"clean": 4.89, "with_it": 4.09}, "d_band_centre_of_the_bonded_atoms_when_clean_eV": -1.53, "largest_move_of_a_slab_atom_Å": 0.29, "wavenumbers_cm-1": "94i 40 58 76 83 114 124 126 178 189 203 237 243 360 446 520 575 600 764 775 802 827 836 858 864 892 923 979 990 1008 1053 1058 1115 1135 1178 1244 1334 1345 1351 1389 1422 1424 1425 1438 2865 2896 2911 2951 2956 3115 3123 3131 3136 3153", "structure_Å": "Al1 0.00 0.00 1.85; C2 2.02 -1.66 2.34; H3 1.14 -1.73 3.00; H4 2.28 -2.73 2.21; C5 3.17 -0.93 3.04; H6 4.12 -1.13 2.51; H7 3.29 -1.25 4.09; H8 3.05 0.17 3.03; C9 0.19 0.57 3.93; H10 1.15 0.33 4.37; C11 -0.94 -0.34 3.80; H12 -0.96 -1.38 4.11; C13 -2.04 0.42 3.32; H14 -3.02 0.02 3.07; C15 -1.62 1.76 3.14; H16 -2.22 2.56 2.73; C17 -0.26 1.85 3.51; H18 0.37 2.74 3.44; Al(s) -1.71 1.18 -0.07; Al(s) 1.81 -1.30 0.26; Ni(s) 0.81 1.08 -0.13; Ni(s) -0.78 -1.16 -0.13"}}, "run_times": ["a search for a fragment's poses with the learned potential PET-MAD (82 atoms): 940 s on 16 vCPUs (AMD EPYC).", "a search for a step's saddles with the learned potential PET-MAD (82 atoms): 1,549 s on 16 vCPUs (AMD EPYC).", "rev-vdW-DF2 search for a saddle and its ends in our DFT code, with the learned potential PET-MAD choosing the steps, 2 runs (82 atoms): 450 to 553 s each on 16 vCPUs (AMD EPYC).", "rev-vdW-DF2 relaxation of a slab in our DFT code (64 atoms): 23 s on 16 vCPUs (AMD EPYC).", "rev-vdW-DF2 single point on a slab in our DFT code, with a search for lower electronic states, 3 runs (64 to 82 atoms): 12 to 340 s each on 16 vCPUs (AMD EPYC).", "r²SCAN+rVV10 single point on a slab in our DFT code, with a search for lower electronic states, 2 runs (64 to 82 atoms): 68 to 170 s each on 16 vCPUs (AMD EPYC).", "optB88-vdW single point on a slab in our DFT code, with a search for lower electronic states, 2 runs (64 to 82 atoms): 25 to 53 s each on 16 vCPUs (AMD EPYC).", "RPBE single point on a slab in our DFT code, with a search for lower electronic states, 2 runs (64 to 82 atoms): 17 to 44 s each on 16 vCPUs (AMD EPYC).", "searches for saddles and their ends with a learned potential, and not DFT (82 atoms): 34 s on one shared H100.", "rev-vdW-DF2 force constants of an adsorbate by finite differences in our DFT code, 3 runs (82 atoms): 425 to 593 s each on 16 vCPUs (AMD EPYC)."]}